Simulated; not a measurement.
{"formula": "Ta5Mo2", "space_group": "P-1", "property": "orbital make-up of the electronic states", "method": {"name": "r²SCAN, with Löwdin's projections of the states", "program": "our DFT code", "known_error": "In our tests on 61 crystals, our DFT code and VASP agreed within 0.05 eV on a centre and 1 point on a share nine times in ten, but another choice of orbitals often changes a share by 10 to 60% of itself, and typically moves a centre by 0.1 eV, or by 0.3 for an early metal's d and 0.7 for a metal's p."}, "notes": ["Our DFT code projects the states on free atoms' orbitals, made orthogonal by Löwdin's method, and our own script averages over energy, so counts and shares are approximate.", "A shell's centre is the mean energy of the middle 80% of its filled states, over all its element's atoms, and its marks are the means around their 10% and 90% points. Its count includes its share of the bonds, so a formally empty shell has one too.", "Energies are from the Fermi level, and states are counted down to −17 eV. A shell may have gaps between its marks, so its centre is a mean and needn't be a level. Weight in a distant band can pull a mark far out, and the centre too.", "Densities of states are of both spins, and are converged to about 5%, except beside narrow peaks and in dips. Those at the Fermi level are averaged over about 0.1 eV, so beside a steep edge they take in its tail.", "The rest of the states lies in shells that aren't named, such as most elements' outer s, or in no orbital, as between the atoms. Most metals' empty p shells aren't projected on, so their neighbours' counts and shares take in part of that weight.", "These states are calculated without spin–orbit coupling, which would split Ta 5d."], "caution": "The crystal's structure or ground state is in some doubt; see the notes after the results.", "structure": {"cell": {"a": 2.869, "b": 6.983, "c": 7.051, "alpha": 117.91, "beta": 97.03, "gamma": 97.77}, "sites": [["Ta", "1a", 0, 0, 0], ["Ta", "2i", 0.1656, 0.5661, 0.8563], ["Ta", "2i", 0.4309, 0.7225, 0.5712], ["Mo", "2i", 0.282, 0.1429, 0.7136]], "relaxed_in": "r²SCAN", "starting_structure": "a calculated one from the Alexandria database"}, "values": {"filled_shells": {"Ta 5d": {"electrons_per_atom": 4.0, "centre_eV": -1.91, "lower_mark_eV": -3.9, "upper_mark_eV": -0.4}, "Mo 4d": {"electrons_per_atom": 5.3, "centre_eV": -2.09, "lower_mark_eV": -3.9, "upper_mark_eV": -0.6}}, "states_at_the_fermi_level_per_eV_per_atom": 0.97, "mean_states_per_eV_per_atom_in_ranges_from_the_fermi_level": {"−1.5 to 0 eV": 1.26, "−0.3 to 0 eV": 1.06, "0 to 0.3 eV": 0.84, "0 to 1.5 eV": 0.52}, "shares_at_the_fermi_level_percent": {"Ta 5d": 68, "Mo 4d": 18, "the rest": 15}, "states_at_the_fermi_level_per_eV_per_atom_of_its_element": {"Ta 5d": 0.91, "Mo 4d": 0.59}}, "ground_state": {"method": "r²SCAN", "program": "our DFT code", "energy_above_hull_meV_per_atom": 70, "magnetic_order": "none"}, "notes_on_the_results": {"notes": ["Within 1.5 eV of the Fermi level the density of states, per eV and atom and averaged over about 0.1 eV, is highest (1.49) at −0.65 eV. It stays above half of that from −2.23 to +0.23 eV, which reaches beyond those 1.5 eV. Within 1.5 eV of the Fermi level it is lowest (0.39) at +0.85 eV.", "The remaining notes are on the crystal's structure and ground state.", "The crystal lies 70 meV per atom above another structure of this formula, one from Alexandria in space group C2/m."]}, "run_times": {"this_property": ["Our DFT code, r²SCAN single point with density of states (7 atoms, 468 k-points, 2,904-point k-mesh for the density of states): 91 s on 16 vCPUs (Intel Xeon)."]}}